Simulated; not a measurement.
{"formula": "CdZnSe2", "space_group": "I-42d", "property": "point defect", "of": {"defect": "Zn on Cd's site"}, "method": {"name": "r²SCAN+rVV10 supercell at one k-point, searched from several starting structures in PBEsol, corrected for its size, and set against HSE06's band edges", "program": "VASP 6.6.1, with our DFT code for the band edges and the permittivity, and pydefect 0.10.1 for the correction", "known_error": "This sort of defect wasn't checked systematically, but donors' levels deeper than 0.1 eV were 0.4 eV from measured ones on average, and anion vacancies' 0.6 eV; formation energies were 0.5 eV off for Schottky and Frenkel pairs, nearly all in halides, and a like calculation of neutral oxygen vacancies was 0.8 eV off."}, "notes": ["Charges from +2 to −2 were calculated, in a supercell of 48 atoms whose images lie 11.0 Å apart. There, at one mean-value k-point, away from Γ, VASP relaxed 16 defect structures with PBEsol, and then, with r²SCAN+rVV10, the best at each charge that the defect held. A relaxation stops, often at its first step in the second functional, once it is predicted to gain under 4 meV more in the first or 8 meV in the second, and that gain is counted. One that runs out of steps may have up to 50 meV left. The size correction (after Kumagai and Oba) uses a static permittivity of 9.7.", "An electron that might trap itself beside it wasn't sought. Only the nearest neighbours are listed, so longer bonds may be left out.", "The remaining notes are on the crystal's structure and ground state.", "The gap in r²SCAN+rVV10 is typically 20 to 30% too narrow, by our tests."], "caution": "Some of these results are doubtful; see the notes after them.", "values": {"host_band_gap_eV": 1.9, "stable_charges": [0], "transition_levels": [], "formation_energy_with_fermi_level_at_valence_band_top_eV": {"0": 0.07}, "formation_energy_with_fermi_level_in_mid_gap_eV": 0.07, "growth_for_these_energies": {"favours_the_defect": "most", "chemical_potentials_from_elements_at_0_K_eV": {"Zn": -0.2, "Cd": 0.0}, "in_equilibrium_with": ["solid CdSe from the Materials Project", "solid ZnSe from the Materials Project"]}}, "structure": {"cell": {"a": 5.895, "c": 11.604}, "sites": [["Cd", "4a", 0, 0, 0], ["Zn", "4b", 0, 0, 0.5], ["Se", "8d", 0.278, 0.25, 0.125]], "relaxed_in": "r²SCAN+rVV10", "starting_structure": "a calculated one from the Alexandria database"}, "ground_state": {"method": "r²SCAN+rVV10", "program": "our DFT code", "energy_above_hull_meV_per_atom": 4, "magnetic_order": "none"}, "notes_on_the_results": {"notes": ["Aligned by the mean electrostatic potential, HSE06's valence-band top lies 0.30 eV below r²SCAN+rVV10's, and its conduction-band bottom 0.25 eV above r²SCAN+rVV10's, whose gap is 1.35 eV with the supercell's settings. Unless it is said below, a deep level stays put while those edges move, so its depth changes by that edge's shift.", "The defect is neutral at every Fermi level, with no level in the gap.", "At a charge of 0, it has 4 Se at 2.49 Å, where Cd had 4 Se at 2.64 Å.", "These energies put the crystal 4 meV per atom above its competing phases of other formulas, which is within the functional's error, so it is taken as level with them, which narrows the chemical potentials' range or fixes them.", "With the Fermi level at the valence-band top, the formation energy is 1.22 eV at a charge of +2. By these runs that charge is never stable, and in a larger cell the defect may not keep it."]}, "run_times": {"this_property": ["Our DFT code, r²SCAN single point, 2 runs (8 atoms): 6 s (75 k-points) and 8 s (200 k-points) on 4 vCPUs (AMD EPYC).", "Our DFT code, r²SCAN single point with band energies, 3 runs (8 atoms): from 6 s (75 k-points, bands at 3 k-points) to 10 s (5×5×5 k-mesh, bands at 4 k-points) on 4 vCPUs (AMD EPYC), summing to 26 s.", "Our DFT code, HSE06 single point (8 atoms, 75 k-points): 26 s on 16 vCPUs (AMD EPYC).", "Our DFT code, r²SCAN DFPT Γ-point phonons, permittivity and Born charges with their ground state (8 atoms, 147 k-points, further k-points of its own for the field's response): 54 s on 16 vCPUs (AMD EPYC).", "pydefect, finite-size charge corrections, 13 runs: 2 s each on 4 vCPUs (AMD EPYC), summing to 26 s.", "Its runs, timed or not, include those on the perfect crystal, and any on an element, but not those behind its hull of competing phases."]}}